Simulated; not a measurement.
{"formula": "C10H8Cu2N8", "space_group": "P2_1/c", "property": "relaxed structure and formation energy", "method": {"name": "r²SCAN+rVV10", "program": "dft", "known_error": "On molecular and organic crystals with hydrogen in our tests, none with a Hubbard U, it put 14 formation energies 0.1 eV per atom below their measured enthalpies, and made volumes 5% too small, on average. Its competing phases and elements may have used any of our builds. Put on one zero, their energies agreed within 0.13 meV per atom in nine of ten, but about one magnetic run in fifty ended in another state."}, "notes": ["The hull is built from a list of measured and predicted phases of these elements, in the same method. Most of those were relaxed by a learned potential and then loosely by DFT, which in a few left the potential's cell as it was.", "In our tests the cohesive energies of 22 transition metals missed by 0.4 eV per atom on average, and a compound carries its elements' errors in proportion.", "The formation energy leaves out zero-point energy, which matters with so much hydrogen.", "An organic compound can lie far above the hull and still keep, since its bonds change only over high barriers.", "The groups are judged by their atoms' distances, and leave out bonds to metals.", "A label such as C1 counts that element's sites, in the structure's order.", "The formation energy is relative to fcc Cu, graphite, N₂ molecules and H₂ molecules.", "Our list of phases has no other structure of this formula, so none was compared.", "r²SCAN makes azides too stable beside N₂. In our tests without dispersion, 11 metal azides all came out below their measured formation enthalpies (Gray and Waddington, 1956, Proc. R. Soc. Lond. A 235, 106), by 0.5 to 1.1 eV for each N₃ group. So an azide can seem stable though the real one would release energy by giving off N₂."], "caution": "Some of these results are doubtful; see the notes after them.", "structure": {"cell": {"a": 8.8, "b": 7.762, "c": 10.03, "beta": 124.87}, "sites": [["Cu", "4e", 0.0478, 0.1405, 0.1107], ["C", "4e", 0.2551, 0.0633, 0.6232], ["C", "4e", 0.3238, 0.1851, 0.0475], ["C", "4e", 0.3563, 0.5328, 0.0837], ["C", "4e", 0.427, 0.228, 0.5053], ["C", "4e", 0.4461, 0.0486, 0.5223], ["N", "4e", 0.0968, 0.6884, 0.3084], ["N", "4e", 0.1131, 0.7102, 0.7307], ["N", "4e", 0.1347, 0.614, 0.6512], ["N", "4e", 0.2375, 0.2354, 0.6059], ["H", "4e", 0.1857, 0.0027, 0.6719], ["H", "4e", 0.3058, 0.0464, 0.0334], ["H", "4e", 0.3614, 0.6706, 0.1009], ["H", "4e", 0.4925, 0.1982, 0.9598]], "relaxed_in": "r²SCAN+rVV10", "before_relaxation": {"source": "a measured one from the Crystallography Open Database", "space_group": "P2_1/c", "cell": {"a": 8.811, "b": 8.062, "c": 10.045, "beta": 121.59}, "sites": [["Cu", "4e", 0.0556, 0.1331, 0.1218], ["C", "4e", 0.2461, 0.0728, 0.6161], ["C", "4e", 0.3258, 0.1914, 0.0444], ["C", "4e", 0.3487, 0.5243, 0.0793], ["C", "4e", 0.431, 0.2212, 0.5046], ["C", "4e", 0.4449, 0.0494, 0.5216], ["N", "4e", 0.0992, 0.6876, 0.3036], ["N", "4e", 0.115, 0.7097, 0.7295], ["N", "4e", 0.1381, 0.6128, 0.6542], ["N", "4e", 0.2322, 0.2372, 0.5988], ["H", "4e", 0.1833, 0.0204, 0.6551], ["H", "4e", 0.3197, 0.0768, 0.0326], ["H", "4e", 0.3529, 0.6386, 0.0931], ["H", "4e", 0.4927, 0.2229, 0.9664]]}}, "values": {"formation_energy_eV_per_atom": 0.154, "energy_above_hull_meV_per_atom": 318, "cohesive_energy_eV_per_atom": 4.93, "band_gap_eV": 0.86, "gap_is_direct": true, "least_direct_gap_eV": 0.86, "density_g_per_cm3": 2.17, "volume_Å3_per_atom": 10.04, "magnetic_order": "none", "covalent_groups_of_non_metals_per_formula_unit": {"C10H8N2": 1, "N3": 2}, "dimensions_of_bonding": 3, "is_polar": false, "nearest_neighbours_Å": {"C–H": 1.08, "N–N": 1.17, "C–N": 1.34, "C–C": 1.38, "Cu–N": 1.9}, "neighbours": {"Cu": "4 N at 1.90 to 2.17 Å [CuN₄, with angles of 94 to 135°; 3 more N at 2.90 to 2.91 Å]", "C1 and C2": "1 H at 1.08 to 1.09 Å, 1 N at 1.34 to 1.35 Å and 1 C at 1.38 Å (N–C–C 123°)", "C3 and C4": "1 H at 1.08 Å and 2 C at 1.38 to 1.40 Å (C–C–C 120°)", "C5": "3 C (2 at 1.40 and 1 at 1.47 Å)", "N1": "1 N at 1.17 Å and 1 Cu at 1.90 Å (N–N–Cu 141°)", "N2": "2 N at 1.17 and 1.18 Å (176° apart)", "N3": "1 N at 1.18 Å and 2 Cu at 2.07 and 2.17 Å", "N4": "2 C at 1.34 and 1.35 Å (117° apart) and 1 Cu at 1.95 Å", "H1, H2, H3 and H4": "1 C at 1.08 to 1.09 Å"}, "shortest_distances_of_other_pairs_Å": {"Cu–Cu": 2.87}, "lowest_mixture_of_other_formulas": [{"formula": "C3H6N6", "space_group": "P2_1/c", "share_of_atoms": 0.714, "formation_energy_eV_per_atom": -0.23}, {"formula": "C", "share_of_atoms": 0.214}, {"formula": "Cu", "share_of_atoms": 0.071}], "energy_above_that_mixture_meV_per_atom": 318}, "measured": ["Measured at an unlisted temperature: a = 8.811 Å, b = 8.062 Å, c = 10.045 Å and β = 121.59° (Liu and Ouyang, Acta Crystallographica E, 2008; COD 2217208). The relaxed volume is 7.5% smaller. In the measured cell, the relaxed fractional coordinates put every atom but H within 0.12 Å of its measured place, and every H within 0.28 Å. A measured place of H is often rough, above all where it was found with X-rays, which hardly see H and put it too near the atom that it is bonded to."], "notes_on_the_results": {"notes": ["DFT reaches this structure both by itself and after a learned potential has taken the relaxation's first steps. No distortion of lower symmetry was looked for, except any that an order of spins or orbitals brings, so the crystal may be unstable against one.", "Its volume ends 8% smaller than in the measured structure from which it began.", "Through its 4 N, Cu shares an edge with 1 Cu. That count leaves out C.", "No moments survive from a start with parallel spins.", "The band gap is direct, at Γ.", "At its size, the gap in r²SCAN+rVV10 is typically 20 to 40% too narrow, by our tests, and can be under half the real one."]}, "run_times": {"relaxation_and_ground_state": ["The learned potential PET-MAD, first guess at the structure, which DFT may not use (56 atoms): 75 s on 4 vCPUs (AMD EPYC).", "r²SCAN+rVV10 single point, 5 runs (56 atoms): from 14 s (16 k-points, spin-polarised) to 23 s (96 k-points) on 16 vCPUs (AMD EPYC), summing to 89 s.", "r²SCAN+rVV10 relaxation, 3 runs (56 atoms): from 12 s (36 k-points, 2 steps) to 46 s (36 k-points, 13 steps) on 16 vCPUs (AMD EPYC), summing to 77 s.", "r²SCAN+rVV10 single point with band energies, 2 runs (56 atoms, 36 k-points): 12 s (bands at 5 k-points) and 35 s (bands at 94 k-points) on 16 vCPUs (AMD EPYC).", "Together these used 62 vCPU-minutes."]}}